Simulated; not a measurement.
{"formula": "CaPd2Sb", "space_group": "R-3m", "property": "optical response and colour of a metal", "method": {"name": "r²SCAN", "program": "dft", "known_error": "In our tests on 21 metals, its reflectance near 633 nm missed the measured one by 4 percentage points in the median, but by 19 to 28 in copper, TiN and AuAl₂, and in an earlier test by 38 in VN."}, "notes": ["The spectrum is that of independent particles, without local fields or spin–orbit coupling. The free electrons' damping isn't calculated, but taken as 0.1 eV. The transitions between bands are smeared by 0.1 eV, and their lifetimes, which would smooth peaks and dips, are left out.", "A reflectance is a flat surface's at normal incidence, and the colour is that of its mirror reflection in daylight. They and ε are means over polarisations. The film is free-standing and has that mean ε, and the sunlight is AM1.5G. The sphere is far smaller than the wavelength, and a value for a range is a mean over photon energy. The dip is the lowest clear local minimum from 390 to 750 nm, and its place is only rough.", "The lowest plasmon is taken as the first energy at which ε₁ rises through zero with an ε₂ under 2, or under 5 if that zero is sharp. The strongest peak of energy loss can lie far higher. Over 8 eV ε₁ often grazes zero, so the plasmon can be many eV wide, and another zero could have counted. Its energy hasn't been tested against measurement."], "caution": "The crystal's structure or ground state is in some doubt; see the notes after the results.", "structure": {"cell": {"a": 4.587, "c": 14.263}, "sites": [["Ca", "3a", 0, 0, 0], ["Pd", "6c", 0, 0, 0.2039], ["Sb", "3b", 0, 0, 0.5]], "relaxed_in": "r²SCAN", "starting_structure": "a calculated one from the Alexandria database"}, "values": {"unscreened_plasma_energy_of_free_electrons_eV": 5.16, "least_unscreened_plasma_energy_over_polarisations_eV": 2.69, "polarisation_of_plasmon_and_onset": "across c", "lowest_plasmon_eV": 10.96, "interband_onset_eV": null, "reflectance_percent": {"450 nm": 27, "550 nm": 47, "633 nm": 59, "650 nm": 61}, "permittivity_at_633_nm": {"ε1": -5.9, "ε2": 8.9}, "dip_in_reflectance": {"wavelength_nm": 440, "reflectance_percent": 26}, "interband_ε2": {"0.5 eV": 3.6, "0.75 eV": 2.8, "1 eV": 5.7, "1.25 eV": 25, "1.5 eV": 18, "2 eV": 8.0, "3 eV": 5.6, "5 eV": 6.3}, "plasmonic_quality_−ε1/ε2_at_633_nm": 0.66, "colour_CIELAB": {"L*": 75, "a*": 1, "b*": 23, "C*": 23}, "sunlight_absorbed_by_an_opaque_piece_percent": 45, "daylight_through_a_10_nm_film_percent": 50, "width_of_hyperbolic_range_eV": 0.32, "absorption_of_a_small_sphere_in_water_um2_per_um3": {"400 to 700 nm": 30, "700 to 1350 nm": 5.8}, "mean_interband_ε2_from_800_to_2500_nm": 11}, "ground_state": {"method": "r²SCAN", "program": "dft", "energy_above_hull_meV_per_atom": 63, "magnetic_order": "none"}, "notes_on_the_results": {"notes": ["The free electrons' plasma energy is 5.16 eV (6.0 across c and 2.7 along c). The plasmon is given for light polarised across c, where the crystal conducts best. That polarisation's ε₁ first rises through zero at 2.69 eV, but with an ε₂ of 4.0 that is too damped to count as a plasmon. With such a loss a zero counts only if its width is under a fifth of its energy, and this one's width is 0.66 eV. The lowest zero that is sharp, or has little loss, is the plasmon at 10.96 eV. By axis, the lowest plasmons are: none under 8 eV (a zero at 2.69 eV is too damped) across c and 0.62 eV along c.", "Up to 8 eV, the mean ε₂ of the transitions between bands has local peaks of 24 at 1.3 eV and 8.6 at 3.6 eV. For light polarised across c, the ε₂ of the transitions between bands is already over 1 at 0.3 eV, the lowest energy that is looked at, so no onset is given. A clear window, in which it stays under 1 just above the plasmon, is looked for only where the plasmon lies under 5 eV.", "At 633 nm, by axis, ε is −7.1 + 7.8i across c and −3.3 + 11i along c. Depending on the polarisation, it reflects 63% across c and 51% along c, a contrast of 12 points.", "Between 0.5 and 5 eV, a small sphere of it in water absorbs with its most prominent peak at 2.51 eV, where its cross-section for each volume is 45 μm² per μm³ and ε is −2.4 + 4.4i for the polarisation that absorbs most. By 5 eV that cross-section has risen further, to 66. The sphere's plasmon needs ε₁ near −3.5 and a small ε₂.", "From 0.67 eV to 0.99 eV the crystal is hyperbolic: ε₁ is negative for one polarisation and positive for another, and in both larger in size than ε₂. The loss matters least at 0.88 eV, where ε is −27 + 8.5i across c and 13 + 4.0i along c. Its lower end is set by the positive ε₁, and just beyond it ε is 3.0 + 3.5i along c. Its upper end is set by the negative ε₁, and just beyond it ε is −9.4 + 9.6i across c.", "The remaining notes are on the crystal's structure and ground state.", "The crystal lies 63 meV per atom above another structure of this formula, one from Alexandria in space group Pnma."]}, "run_times": {"this_property": ["r²SCAN single point with independent-particle optics (4 atoms, 675 k-points, 72 bands, k·p interpolation between the k-points): 59 s on 4 vCPUs (Intel Xeon)."]}}